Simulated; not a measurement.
{"formula": "Hf2Co12B7", "space_group": "P-6", "property": "relaxed structure and formation energy", "method": {"name": "r²SCAN", "program": "dft", "known_error": "On magnetic metals in our tests, it missed measured formation enthalpies by 0.08 eV per atom and volumes by 2% on average. Its competing phases and elements may have used any of our builds. Put on one zero, their energies agreed within 0.13 meV per atom in nine of ten, but about one magnetic run in fifty ended in another state."}, "notes": ["A learned potential took the relaxation's first steps, and DFT finished it. No distortion of lower symmetry was looked for, except any that an order of spins or orbitals brings, so the crystal may be unstable against one.", "The values with spin–orbit coupling rest on a further run, with no atom moved and the spins started along c. All the others leave it out.", "The hull is built from a list of measured and predicted phases of these elements, in the same method. Most of those were relaxed by a learned potential and then loosely by DFT, which in a few left the potential's cell as it was.", "In our tests the cohesive energies of 22 transition metals missed by 0.4 eV per atom on average, and a compound carries its elements' errors in proportion.", "The states at the Fermi level are averaged over about 0.1 eV.", "A label such as Hf1 counts that element's sites, in the structure's order.", "The formation energy is relative to hcp Hf, ferromagnetic fcc Co (lower in r²SCAN than its usual form) and α-rhombohedral B.", "Our list of phases has no other structure of this formula, so none was compared.", "r²SCAN puts the magnetic metals Cr, Fe and Co too low in energy beside many of their compounds, so one that has been made can seem unstable, most of all where that element is among its competing phases. In our tests, the formation energies of CoSb, Co₂P, Zr₂Co, HfCo₂, FeGe, FeSi and Cr₃Si lay about 0.1 to 0.2 eV per atom above measured ones, but those of Pt's alloys with Cr or Fe (CrPt₃, FePt, FePt₃ and Fe₃Pt) lay about as far below.", "r²SCAN can give a metal moments that are too large, or that the real one lacks, and can choose the wrong order."], "caution": "Some of these results are doubtful; see the notes after them.", "values": {"formation_energy_eV_per_atom": -0.304, "energy_above_hull_meV_per_atom": 84, "cohesive_energy_eV_per_atom": 5.67, "band_gap_eV": 0.0, "states_at_fermi_level_per_eV_per_atom": 0.44, "unenhanced_sommerfeld_coefficient_mJ_per_K2_per_mol_of_atoms": 1.03, "density_g_per_cm3": 9.64, "volume_Å3_per_atom": 9.35, "magnetic_order": "antiferromagnetic", "kind_of_order_is_decided_in_this_method": false, "net_moment_μB_per_formula_unit": 0.0, "formation_energy_with_spin_orbit_eV_per_atom": -0.305, "band_gap_with_spin_orbit_eV": 0.0, "states_at_fermi_level_with_spin_orbit_per_eV_per_atom": 0.44, "dimensions_of_bonding": 3, "is_polar": false, "nearest_neighbours_Å": {"Co–B": 1.98, "Hf–B": 2.56}, "neighbours": {"Hf1": "6 B at 2.63 Å, 12 Co (6 at 2.73, 3 at 2.80 and 3 at 2.92 Å) and 2 Hf at 3.34 Å [HfB₆ trigonal prism; 3 more B at 3.42 Å]", "Hf2": "6 B at 2.56 Å, 12 Co (6 at 2.71, 3 at 2.81 and 3 at 3.23 Å) and 2 Hf at 3.34 Å [HfB₆ trigonal prism]", "Co1 and Co3": "4 B at 2.03 to 2.13 Å, 5 Co at 2.29 to 2.54 Å and 3 Hf at 2.71 to 2.92 Å [CoB₄ tetrahedron, angles 103 to 114°]", "Co2": "4 B (1 at 1.98, 1 at 2.01 and 2 at 2.08 Å), 7 Co at 2.29 to 2.48 Å and 1 Hf at 2.80 Å [CoB₄ tetrahedron, angles 100 to 113°]", "Co4": "5 B (1 at 2.07, 2 at 2.27 and 2 at 2.36 Å), 9 Co at 2.43 to 2.67 Å and 1 Hf at 3.23 Å", "B1": "9 Co (3 at 1.98 and 6 at 2.27 Å) [BCo₉ tricapped trigonal prism]", "B2": "7 Co (5 at 2.01 to 2.09 and 2 at 2.36 Å) and 2 Hf at 2.56 Å", "B3": "7 Co at 2.07 to 2.13 Å and 2 Hf at 2.63 Å"}, "lowest_mixture_of_other_formulas": [{"formula": "Co", "share_of_atoms": 0.429}, {"formula": "CoB", "space_group": "Pnma", "share_of_atoms": 0.286, "formation_energy_eV_per_atom": -0.287, "structure_is_from": "the Materials Project"}, {"formula": "HfB2", "space_group": "P6/mmm", "share_of_atoms": 0.286, "formation_energy_eV_per_atom": -1.07, "structure_is_from": "the Materials Project"}], "energy_above_that_mixture_meV_per_atom": 84}, "structure": {"cell": {"a": 8.246, "c": 3.336}, "sites": [["Hf", "1a", 0, 0, 0], ["Hf", "1d", "1/3", "2/3", 0.5], ["Co", "3j", 0.0935, 0.3915, 0], ["Co", "3j", 0.3911, 0.2182, 0], ["Co", "3k", 0.0574, 0.7711, 0.5], ["Co", "3k", 0.5458, 0.1183, 0.5], ["B", "1e", "2/3", "1/3", 0], ["B", "3j", 0.0816, 0.6316, 0], ["B", "3k", 0.2674, 0.0504, 0.5]], "relaxed_in": "r²SCAN", "before_relaxation": {"source": "a calculated one from the Alexandria database", "space_group": "P-6", "cell": {"a": 8.308, "c": 3.354}, "sites": [["Hf", "1a", 0, 0, 0], ["Hf", "1d", "1/3", "2/3", 0.5], ["Co", "3j", 0.0946, 0.392, 0], ["Co", "3j", 0.3917, 0.2182, 0], ["Co", "3k", 0.0564, 0.7715, 0.5], ["Co", "3k", 0.5453, 0.1171, 0.5], ["B", "1e", "2/3", "1/3", 0], ["B", "3j", 0.0808, 0.631, 0], ["B", "3k", 0.2678, 0.0494, 0.5]]}}, "notes_on_the_results": {"notes": ["The relaxed crystal is itself among the listed phases, one from Alexandria.", "The magnetic order is undecided, since the lowest states are too close to rank with confidence."]}, "run_times": {"relaxation_and_ground_state": ["The learned potential PET-OMat, first guess at the structure, which DFT may not use (21 atoms): 10 s on 4 vCPUs (AMD EPYC).", "r²SCAN single point, 2 runs (21 atoms): 31 s (275 k-points, light settings) and 64 s (63 k-points, spin-polarised) on 4 vCPUs (Intel Xeon).", "r²SCAN single point, 14 runs (spin-polarised): from 23 s (21 atoms, 275 k-points, light settings) to 7.8 min (42 atoms, 216 k-points, light settings) on 16 vCPUs (Intel Xeon), summing to 37 min.", "r²SCAN relaxation (21 atoms, 275 k-points, spin-polarised, 5 steps): 57 s on 16 vCPUs (Intel Xeon).", "r²SCAN single point with band energies (42 atoms, 270 k-points, bands at 188 k-points, spin-polarised): 7.2 min on 16 vCPUs (Intel Xeon).", "r²SCAN single point with density of states (42 atoms, 54 k-points, 432-point k-mesh for the density of states, spin-polarised): 3.9 min on 16 vCPUs (Intel Xeon).", "r²SCAN+SOC single point with density of states (42 atoms, 54 k-points, 432-point k-mesh for the density of states): 9.9 min on 16 vCPUs (Intel Xeon).", "Together these used 16 vCPU-hours."]}}